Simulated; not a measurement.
{"formula": "NaBa3TaO6", "space_group": "R-3c", "property": "point defect", "of": {"defect": "Ti on Ta's site"}, "method": {"name": "r²SCAN supercell at one k-point, searched from several starting structures in PBEsol, corrected for its size, and set against HSE06's band edges", "program": "VASP 6.6.1, with our DFT code for the band edges and the permittivity, and pydefect 0.10.1 for the correction", "known_error": "Twenty-four acceptors' levels were 0.26 eV from measured ones on average, and mostly too deep; formation energies were 0.5 eV off for Schottky and Frenkel pairs, nearly all in halides, and a like calculation of neutral oxygen vacancies was 0.8 eV off."}, "notes": ["Charges from +3 to −2 were calculated, in a supercell of 66 atoms whose images lie 10.3 Å apart. There, at one mean-value k-point, away from Γ, VASP relaxed 20 defect structures with PBEsol, and then, with r²SCAN, the best at each charge that the defect held. A relaxation stops, often at its first step in the second functional, once it is predicted to gain under 4 meV more in the first or 8 meV in the second, and that gain is counted. One that runs out of steps may have up to 50 meV left. The size correction (after Kumagai and Oba) uses a static permittivity of 15 to 22 by axis.", "Where Ti has a partly filled d or f shell, its levels are less sure, since r²SCAN misplaces such a shell.", "The remaining notes are on the crystal's structure and ground state.", "In a wide-gap oxide of Ti, V, Nb, Ta, Mo or W, the gap in r²SCAN is typically 0 to 15% below the measured edge of absorption, by our tests."], "caution": "Some of these results are doubtful; see the notes after them.", "values": {"host_band_gap_eV": 4.92, "stable_charges": [1, 0, -1], "transition_levels": [{"charges": "+1/0", "above_valence_band_eV": 1.03, "below_conduction_band_eV": 3.89}, {"charges": "0/-1", "above_valence_band_eV": 1.18, "below_conduction_band_eV": 3.74}], "formation_energy_with_fermi_level_at_valence_band_top_eV": {"+1": -0.15, "0": 0.89, "-1": 2.07}, "formation_energy_with_fermi_level_in_mid_gap_eV": -0.39, "growth_for_these_energies": {"favours_the_defect": "most", "chemical_potentials_from_elements_at_0_K_eV": {"Ti": -9.82, "Ta": -11.34}, "in_equilibrium_with": ["O₂ gas at 1000 K and 1 bar", "solid BaO from the Materials Project", "solid Ba₃TiO₅ from the Materials Project", "solid Na₄TiO₄ from the Materials Project"]}, "unpaired_electrons": {"+1": 0, "0": 1, "-1": 0}, "capture_of_a_carrier": {"charge_before": 0, "captures": "electron", "zero_phonon_line_eV": 3.74, "relaxation_energy_eV": 1.02, "mean_phonon_energy_meV": 51, "huang_rhys_factor": 19.8, "classical_barrier_to_nonradiative_capture_eV": 1.82, "emission_peak_if_radiative_eV": 2.72, "emission_width_at_300_K_eV": 0.62}}, "structure": {"cell": {"a": 10.296, "c": 11.936}, "sites": [["Na", "6a", 0, 0, 0.25], ["Ba", "18e", 0.3513, 0, 0.25], ["Ta", "6b", 0, 0, 0], ["O", "36f", 0.0202, 0.1683, 0.4021]], "relaxed_in": "r²SCAN", "starting_structure": "a calculated one from the Materials Project"}, "ground_state": {"method": "r²SCAN", "program": "our DFT code", "energy_above_hull_meV_per_atom": 0, "magnetic_order": "none"}, "notes_on_the_results": {"notes": ["Aligned by the mean electrostatic potential, HSE06's valence-band top lies 0.72 eV below r²SCAN's, and its conduction-band bottom 0.35 eV above r²SCAN's, whose gap is 3.85 eV with the supercell's settings. These values leave out spin–orbit coupling, which hardly changes the ground state's gap. Unless it is said below, a deep level stays put while those edges move, so its depth changes by that edge's shift.", "At a charge of −1, it has 6 O at 2.00 to 2.03 Å, where Ta had 6 O at 2.01 Å. At a charge of 0, with one unpaired electron and 83% of the atoms' spin on two O, it has 6 O at 1.90 to 2.12 Å, where Ta had 6 O at 2.01 Å. At a charge of +1, it has 6 O at 1.85 to 2.14 Å, where Ta had 6 O at 2.01 Å, and 2 O atoms have moved 0.7 to 0.8 Å off their sites, and two O have formed a bond of 1.52 Å.", "At a charge of 0 the defect can capture an electron from the conduction-band bottom, which frees 3.74 eV. The atoms then move, by 2.5 amu^½ Å in mass-weighted distance, and give 1.02 eV to phonons, so the emission peaks at 2.72 eV. Of that relaxation, 0.35 eV is the correction for the cell's size, mostly for the ions' polarisation beyond it. The motion and its forces are only those within the cell. By the forces that set off that motion, the phonons' mean energy is 51 meV, and so the Huang–Rhys factor is 20. That makes the band 0.54 eV wide at half its height in the cold, and 0.62 eV at 300 K. The two states' parabolas cross 1.8 eV up, which is the classical barrier to capture without light. Any error in HSE06's gap passes into these energies. Stiff modes rule the phonons' mean energy, so the Huang–Rhys factor is a lower bound. This isn't the light of a transition within Ti's own d or f shells, which wasn't calculated. In our tests in GaN, this method's emission peaks were 0.15 to 0.9 eV too low.", "O₂ is taken as no richer than at 1000 K and 1 bar, and all else is at 0 K. With the Fermi level less than 0.15 eV above the valence-band top, or less than 2.86 eV below the conduction-band bottom, its energy is below zero, so it would form until it had pushed the Fermi level back.", "The charge 0 is stable by only 0.07 eV, which is within this method's error, so it may not be stable at all. This Ti has no valence electron left to give once the defect's charge is −1, so at +1 the further holes are on the host's atoms. Only the nearest neighbours are listed, so longer bonds may be left out. In such a compound of Ta, HSE06's gap may be too wide as well as too narrow, and the levels' depths err with it. The edges' error also passes into the formation energies of charged states, and of those with a shallow or localised carrier."]}, "run_times": {"this_property": ["Our DFT code, r²SCAN single point (22 atoms, 32 k-points): 14 s on 4 vCPUs (Intel Xeon).", "Our DFT code, HSE06 single point with band energies (22 atoms, 3×3×3 k-mesh, bands at 1 k-point): 92 s on 16 vCPUs (Intel Xeon).", "Our DFT code, r²SCAN single point with band energies (22 atoms, 54 k-points, bands at 4 k-points): 16 s on 4 vCPUs (Intel Xeon).", "Our DFT code, r²SCAN DFPT Γ-point phonons, permittivity and Born charges with their ground state (22 atoms, 32 k-points, further k-points of its own for the field's response): 48 s on 16 vCPUs (AMD EPYC).", "pydefect, finite-size charge corrections, 21 runs: 1 to 6 s each on 4 vCPUs, summing to 56 s.", "Its runs, timed or not, include those on the perfect crystal, and any on an element, but not those behind its hull of competing phases."]}}